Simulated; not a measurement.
{"formula": "Cu2PdGe", "space_group": "I-4m2", "property": "electric field gradients and quadrupole couplings", "method": {"name": "r²SCAN", "program": "our DFT code", "known_error": "In our tests on 74 crystals, 83 quadrupole couplings of various elements lay typically 10% from the measured ones, and within 25% four times in five, though small ones can be far off."}, "notes": ["The gradients are for atoms at rest. Vzz is the tensor's principal value of largest size. A coupling is the size of eQVzz/h, for the isotope's tabulated quadrupole moment Q (Stone, IAEA, INDC(NDS)-0833, 2021). A site's number counts its element's sites in the structure's order.", "The gradient at Pd is what is left of large parts that cancel. In our repeats of gradients over 0.3 × 10²¹ V/m² that passed our other checks, our DFT code's and VASP's sizes differed by over a quarter at 3 of 36 sites of Pd and 12 of 55 of Pt."], "caution": "Some of these results are doubtful; see the notes after them.", "values": {"sites": {"Cu1": {"Vzz_1e21_V_per_m2": 2.88, "asymmetry": 0.0, "Vzz_axis": "along c", "isotope": "63Cu", "quadrupole_coupling_size_MHz": 15.3, "highest_NQR_line_MHz": 7.67}, "Cu2": {"Vzz_1e21_V_per_m2": -3.86, "asymmetry": 0.0, "Vzz_axis": "along c", "isotope": "63Cu", "quadrupole_coupling_size_MHz": 20.6, "highest_NQR_line_MHz": 10.3}, "Pd": {"Vzz_1e21_V_per_m2": 1.23, "asymmetry": 0.01, "isotope": "105Pd", "quadrupole_coupling_size_MHz": 19.6, "highest_NQR_line_MHz": 5.88}, "Ge": {"Vzz_1e21_V_per_m2": -1.34, "asymmetry": 0.01, "isotope": "73Ge", "quadrupole_coupling_size_MHz": 6.35, "highest_NQR_line_MHz": 1.06}}}, "structure": {"cell": {"a": 3.749, "c": 7.505}, "sites": [["Cu", "2a", 0, 0, 0], ["Cu", "2c", 0, 0.5, 0.25], ["Pd", "2b", 0, 0, 0.5], ["Ge", "2d", 0, 0.5, 0.75]], "relaxed_in": "r²SCAN", "starting_structure": "a calculated one from the Alexandria database"}, "ground_state": {"method": "r²SCAN", "program": "our DFT code", "energy_above_hull_meV_per_atom": 77, "magnetic_order": "none"}, "notes_on_the_results": {"notes": ["By Löwdin's projections, Cu1's d orbitals hold 9.76 electrons, and dxy + dx²−y² − (dxz + dyz)/2 − dz² is +0.01, with z along the axis of Vzz; Cu2's d orbitals hold 9.76 electrons, and dxy + dx²−y² − (dxz + dyz)/2 − dz² is −0.05, with z along the axis of Vzz. These counts move charge from anions to cations, so they compare only between sites with like neighbours, and to about 0.03 electron. A positive imbalance makes Vzz more positive, but uneven p orbitals, which aren't counted, often outweigh it.", "At Pd and Ge, a coarser mesh of k-points may change the gradient by up to a quarter, or by 0.04 × 10²¹ V/m² where it is small.", "The remaining notes are on the crystal's structure and ground state.", "The crystal's relaxation began in space group Imm2 with 4 atoms in the primitive cell, and ended within 0.03 Å of the higher symmetry of space group I-4m2."]}, "run_times": {"this_property": ["Our DFT code, r²SCAN single point with electric field gradients, 2 runs (4 atoms): 23 s (7,776 k-points) and 64 s (19,440 k-points) on 16 vCPUs.", "Our DFT code, r²SCAN single point (4 atoms, 3,888 k-points): 63 s on 4 vCPUs (AMD EPYC).", "Together these used 27 vCPU-minutes."]}}